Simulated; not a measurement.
{"formula": "SrSnO3", "space_group": "Imma", "property": "pair of antisites", "of": {"defect": "Sn and Sr on each other's sites", "charge": 0}, "method": {"name": "r²SCAN supercell, relaxed in a fixed cell", "program": "dft", "known_error": "It wasn't checked against measurement; in seven tests a larger cell changed it by up to 0.34 eV, and may change it by more where the two atoms aren't neighbours or leave their sites."}, "notes": ["Only the neutral defect was calculated, though in a crystal with a gap a charged one may cost less.", "The values leave out spin–orbit coupling.", "The remaining notes are on the crystal's structure and ground state.", "The gap in r²SCAN is typically 20 to 30% too narrow, by our tests."], "structure": {"cell": {"a": 5.717, "b": 8.05, "c": 5.763}, "sites": [["Sr", "4e", 0, 0.25, 0.4927], ["Sn", "4a", 0, 0, 0], ["O", "4e", 0, 0.25, 0.9267], ["O", "8g", 0.25, 0.0402, 0.25]], "relaxed_in": "r²SCAN", "starting_structure": "a calculated one from the Materials Project"}, "values": {"energy_to_exchange_two_nearby_atoms_eV": null}, "ground_state": {"method": "r²SCAN", "program": "dft", "energy_above_hull_meV_per_atom": 0, "magnetic_order": "none"}, "notes_on_the_results": {"notes": ["Its energy isn't settled. The crystal itself has a lower form, into which the defect lets it relax. With both atoms back on their own sites, the supercell of 80 atoms relaxes to 3 meV per atom under the crystal, or 0.25 eV in all. There O has moved furthest, by 0.25 Å, and to within 0.1 Å the space group is Pnma. In a supercell of 80 atoms that repeats every 11.4 Å, the calculation gave 4.64 eV for the exchange of Sn–Sr (3.50 Å). The swap is set against the supercell relaxed without it, which lies 0.25 eV under the undistorted crystal. A lone swap's energy in this crystal may be very different, so nothing here counts as a value. A learned potential (PET-OMat) finds the crystal itself ready to distort, as DFT does, so DFT started from the undistorted crystal. Other minima weren't looked for, and one may be lower."]}, "run_times": {"this_property": ["The learned potential PET-OMat, relaxations of a supercell with an antisite pair (80 atoms, 3 defect positions): 41 s on 16 vCPUs (AMD EPYC).", "r²SCAN relaxation in a fixed cell, 4 runs (80 atoms, 8 k-points): from 4.7 min (5 steps) to 14 min (12 steps) on 16 vCPUs, summing to 32 min.", "r²SCAN single point, 8 runs (80 atoms): from 36 s (16 k-points) to 3.9 min (8 k-points, spin-polarised) on 16 vCPUs, summing to 20 min.", "r²SCAN single point, 2 runs (10 atoms): 4 s (64 k-points) and 6 s (128 k-points) on 4 vCPUs (Intel Xeon).", "Together these used 14 vCPU-hours.", "Its runs, timed or not, include those on the perfect crystal."]}}